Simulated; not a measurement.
{"formula": "Mn5Ga6", "space_group": "C2/m", "property": "plasma frequency and Fermi velocity", "method": {"name": "r²SCAN", "program": "The DFT code and BoltzTraP2 26.3.1", "known_error": "In our tests on 28 metals, its plasma frequencies missed the measured ones by 13% in the median and were mostly too high, most of all in the magnets Fe and FeSn, at 1.7 and 2.6 times the measured."}, "notes": ["BoltzTraP2 interpolated the bands from 3588 irreducible k-points. The sums over the Fermi surface are at 300 K, without spin–orbit coupling. The plasma frequency is Drude's, unscreened. All electrons are taken to have one mean free path λ, which isn't calculated. Correlations that make electrons heavier are left out.", "These are the figures of the magnetic order that is given, and can change much with that order.", "The remaining notes are on the crystal's structure and ground state.", "r²SCAN can give a metal moments that are too large, or that the real one lacks, and can choose the wrong order.", "r²SCAN's large moments on Mn made several metals' volumes over 5% too large in our tests."], "caution": "The crystal's structure or ground state is in some doubt; see the notes after the results.", "values": {"plasma_frequency_eV": 3.08, "rms_fermi_velocity_1e5_m_per_s": 3.39, "resistivity_times_mean_free_path_1e-16_ohm_m2": 19.1, "lowest_plasma_frequency_eV": 2.74, "highest_plasma_frequency_eV": 3.55, "resistivity_times_mean_free_path_along_best_axis_1e-16_ohm_m2": 15.5, "resistivity_times_mean_free_path_along_worst_axis_1e-16_ohm_m2": 23.0}, "structure": {"cell": {"a": 13.212, "b": 5.565, "c": 4.523, "beta": 95.93}, "sites": [["Mn", "2a", 0, 0, 0], ["Mn", "4i", 0.1647, 0, 0.6654], ["Mn", "4i", 0.334, 0, 0.3278], ["Ga", "4h", 0, 0.2606, 0.5], ["Ga", "8j", 0.1645, 0.2548, 0.1649]], "relaxed_in": "r²SCAN", "starting_structure": "a calculated one from the Alexandria database"}, "ground_state": {"method": "r²SCAN", "program": "dft", "energy_above_hull_meV_per_atom": 40, "magnetic_order": "antiferromagnetic"}, "notes_on_the_results": {"notes": ["The plasma frequency is 3.55 eV at 29° from the normal to the ab plane, 2.88 along b and 2.74 at 11° from [10−1], with a root mean square of 3.08. On their own k-mesh, these sums have 0.47 states per eV and atom at the Fermi level.", "The resistivity times λ is 15.5 × 10⁻¹⁶ Ω m² at 28° from the normal to the ab plane, 20.3 along b and 23.0 at 10° from [10−1], with a harmonic mean of 19.1.", "The remaining notes are on the crystal's structure and ground state.", "The crystal's relaxation began in space group Immm with 11 atoms in the primitive cell, and didn't keep that symmetry.", "Against the structure on which the magnetic orders were first compared, the lowest one's relaxation strains the crystal by up to 13.3%."]}, "run_times": {"this_property": ["r²SCAN single point with band energies, 20 runs (22 atoms, 288 k-points, spin-polarised): from 52 s (bands at 64 k-points) to 2.8 min (bands at 448 k-points) on 16 vCPUs (AMD EPYC), summing to 43 min.", "BoltzTraP2, band interpolation and Boltzmann transport, 4 runs (22 atoms, 22 bands): from 4 s (64 irreducible k-points) to 14 s (1,363 irreducible k-points) on 4 vCPUs (AMD EPYC), summing to 28 s.", "BoltzTraP2, band interpolation and Boltzmann transport (22 atoms, 22 bands, 3,588 irreducible k-points): 37 s on 32 vCPUs (AMD EPYC).", "Together these used 12 vCPU-hours."]}}